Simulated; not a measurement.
{"formula": "Sr7Os4O19", "space_group": "C2/m", "property": "surface energy and work function", "of": {"face": "(0 1 0)", "termination": "half a plane of O, with Sr7Os4O7 at 1.36 Å, 12 O at 2.75 Å and Sr7Os4O7 at 4.14 Å beneath it as cut"}, "method": {"name": "r²SCAN on a slab", "program": "dft", "known_error": "In our r²SCAN tests on four faces of Fe and Ni, work functions were 0.25 to 1.0 eV too low, and Fe's mean surface energy matched measurement; other magnets' are untested."}, "notes": ["The slab was started in the crystal's magnetic order, and no other was tried at the face.", "The surface stress is rough: in our test on one face of a metal, it went from 0.8 to 1.9 N/m with the mesh and the thickness.", "The moments are sizes, for each element's outermost atoms, however deep those lie. Each is within a sphere whose radius is about 0.4 of its atom's shortest bond, so a change in that bond at the face changes the value by that alone.", "The cut leaves half of one plane on each side, and a face that ends in a whole plane can have very different values.", "The cut breaks 32.8 Sr–O (2.54 to 3.05 Å) and 2.9 Os–O (2.00 Å) bonds per nm², for the two new faces together.", "The slab is bare and stoichiometric. A learned potential (PET-OMat) chose its cut and starting positions, from which r²SCAN relaxed it, with its middle held. A reconstruction may have been missed, and no other thickness was tried.", "The values leave out spin–orbit coupling.", "The remaining notes are on the crystal's structure and ground state.", "Without a U, r²SCAN can turn an insulating oxide or halide with moments into a metal.", "The magnetic orders were compared without spin–orbit coupling, which is strong on Os, and can change which is lowest.", "r²SCAN can give a metal moments that are too large, or that the real one lacks, and can choose the wrong order."], "caution": "Some of these results are doubtful; see the notes after them.", "values": {"surface_energy_J_per_m2": 0.9, "work_function_eV": 4.53, "tensile_surface_stress_averaged_over_directions_N_per_m": -0.6, "outer_atoms_move_out_from_slab_middle_A": {"O": {"least": -0.35, "greatest": -0.02}}, "moment_within_spheres_of_topmost_atoms_μB": {"Os": 0.5}, "their_moment_within_spheres_in_the_crystal_μB": {"Os": {"least": 0.52, "greatest": 0.91}}}, "structure": {"cell": {"a": 13.645, "b": 5.569, "c": 10.387, "beta": 98.66}, "sites": [["Sr", "2a", 0, 0, 0], ["Sr", "4i", 0.0832, 0, 0.6674], ["Sr", "4i", 0.2934, 0, 0.9113], ["Sr", "4i", 0.3606, 0, 0.5448], ["Os", "4i", 0.1695, 0, 0.2822], ["Os", "4i", 0.4654, 0, 0.1771], ["O", "2b", 0, 0.5, 0], ["O", "4i", 0.103, 0, 0.4316], ["O", "4i", 0.1981, 0, 0.1175], ["O", "4i", 0.4535, 0, 0.3552], ["O", "8j", 0.0709, 0.2541, 0.2158], ["O", "8j", 0.1263, 0.2542, 0.8753], ["O", "8j", 0.2428, 0.2614, 0.6518]], "relaxed_in": "r²SCAN", "starting_structure": "a calculated one from the Materials Cloud three-dimensional crystals database, as copied in the data set Massive Atomic Diversity", "slab": {"atoms": 120, "thickness_A": 11.1, "surface_cell": {"a": 10.39, "b": 13.64, "gamma": 81.3}}}, "ground_state": {"method": "r²SCAN", "program": "dft", "energy_above_hull_meV_per_atom": 0, "magnetic_order": "antiferromagnetic"}, "notes_on_the_results": {"notes": ["Relaxing moves O atoms by up to 1.4 Å, so the values are of a face that has rearranged, and may no longer end as it was cut.", "The slab has a gap of 0.11 eV, at whose middle the Fermi level is taken.", "The remaining notes are on the crystal's structure and ground state.", "Against the structure on which the magnetic orders were first compared, the lowest one's relaxation shifts atoms by up to 0.05 Å."]}, "run_times": {"this_property": ["The learned potential PET-OMat, first guess at the structure, which DFT may not use (60 atoms): 10 s on 4 vCPUs (Intel Xeon).", "The learned potential PET-OMat, screening and relaxations of candidate slabs, 6 runs: from 10 s (at most 96 atoms) to 15 min (at most 169 atoms, 6 faces) on 16 vCPUs (AMD EPYC), summing to 26 min.", "r²SCAN relaxation in a fixed cell, 3 runs (spin-polarised, cell with vacuum): from 3.1 min (60 atoms, 28 k-points, 8 steps) to 6.0 min (120 atoms, 12 k-points, 7 steps) on 16 vCPUs, summing to 12 min.", "r²SCAN single point, 6 runs (spin-polarised): from 2.8 min (60 atoms, 300 k-points) to 9.9 min (60 atoms, 280 k-points) on 16 vCPUs, summing to 39 min.", "r²SCAN single point with band energies (120 atoms, 24 k-points, bands at 14 k-points, spin-polarised, cell with vacuum): 8.4 min on 16 vCPUs (AMD EPYC).", "Together these used 23 vCPU-hours.", "These runs were for 3 cuts of its faces together."]}}